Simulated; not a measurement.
{"formula": "LaIr2Al3", "space_group": "C2/m", "property": "electric field gradients and quadrupole couplings", "method": {"name": "r²SCAN", "program": "dft", "known_error": "These runs use's own PAW data, which differ from the ground state's."}, "notes": ["The gradients are for atoms at rest. Vzz is the tensor's principal value of largest size. A coupling is the size of eQVzz/h, for the isotope's tabulated quadrupole moment Q (Stone, IAEA, INDC(NDS)-0833, 2021). A site's number counts its element's sites in the structure's order.", "Spin–orbit coupling is left out, which can move the gradients at and beside Ir. In our tests it moved some heavy elements' by next to nothing, and Bi's in Bi₂Se₃ by over half."], "caution": "Some of these results are doubtful; see the notes after them.", "structure": {"cell": {"a": 16.507, "b": 4.149, "c": 10.091, "beta": 105.91}, "sites": [["La", "2a", 0, 0, 0], ["La", "4i", 0.1615, 0, 0.713], ["Ir", "4i", 0.1902, 0, 0.1292], ["Ir", "4i", 0.3633, 0, 0.5446], ["Ir", "4i", 0.474, 0, 0.2284], ["Al", "2d", 0, 0.5, 0.5], ["Al", "4i", 0.0491, 0, 0.3441], ["Al", "4i", 0.2166, 0, 0.398], ["Al", "4i", 0.3226, 0, 0.0302], ["Al", "4i", 0.3707, 0, 0.7885]], "relaxed_in": "r²SCAN", "starting_structure": "a calculated one from the Alexandria database"}, "values": {"sites": {"La1": {"Vzz_1e21_V_per_m2": -7.5, "asymmetry": 0.07, "isotope": "139La", "quadrupole_coupling_size_MHz": 37.4, "highest_NQR_line_MHz": 8.0}, "La2": {"Vzz_1e21_V_per_m2": -9.96, "asymmetry": 0.27, "isotope": "139La", "quadrupole_coupling_size_MHz": 49.6, "highest_NQR_line_MHz": 10.6}, "Ir1": {"Vzz_1e21_V_per_m2": 24.3, "asymmetry": 0.12, "Vzz_axis": "at 76° to its shortest bond (to Al)", "isotope": "191Ir", "quadrupole_coupling_size_MHz": 479, "highest_NQR_line_MHz": 240}, "Ir2": {"Vzz_1e21_V_per_m2": -12.5, "asymmetry": 0.48, "Vzz_axis": "towards a neighbouring Al", "isotope": "191Ir", "quadrupole_coupling_size_MHz": 246, "highest_NQR_line_MHz": 128}, "Ir3": {"Vzz_1e21_V_per_m2": -21.5, "asymmetry": 0.18, "Vzz_axis": "towards a neighbouring Al", "isotope": "191Ir", "quadrupole_coupling_size_MHz": 425, "highest_NQR_line_MHz": 214}, "Al1": {"Vzz_1e21_V_per_m2": -4.86, "asymmetry": 0.98, "isotope": "27Al", "quadrupole_coupling_size_MHz": 17.2, "highest_NQR_line_MHz": 4.57}, "Al2": {"Vzz_1e21_V_per_m2": 5.44, "asymmetry": 0.2, "isotope": "27Al", "quadrupole_coupling_size_MHz": 19.3, "highest_NQR_line_MHz": 5.74}, "Al3": {"Vzz_1e21_V_per_m2": -1.97, "asymmetry": 0.08, "isotope": "27Al", "quadrupole_coupling_size_MHz": 7.0, "highest_NQR_line_MHz": 2.1}, "Al4": {"Vzz_1e21_V_per_m2": -0.64, "asymmetry": 0.58, "isotope": "27Al", "quadrupole_coupling_size_MHz": 2.26, "highest_NQR_line_MHz": 0.643}, "Al5": {"Vzz_1e21_V_per_m2": -1.61, "asymmetry": 0.93, "isotope": "27Al", "quadrupole_coupling_size_MHz": 5.7, "highest_NQR_line_MHz": 1.52}}}, "ground_state": {"method": "r²SCAN", "program": "dft", "energy_above_hull_meV_per_atom": 46, "magnetic_order": "none"}, "notes_on_the_results": {"notes": ["At Ir2, a coarser mesh of k-points changes the gradient by 5%.", "By Löwdin's projections in the DFT code, Ir1's d orbitals hold 8.24 electrons, and dxy + dx²−y² − (dxz + dyz)/2 − dz² is −0.07, with z along the axis of Vzz; Ir2's d orbitals hold 8.24 electrons, and dxy + dx²−y² − (dxz + dyz)/2 − dz² is +0.04, with z along the axis of Vzz; Ir3's d orbitals hold 8.18 electrons, and dxy + dx²−y² − (dxz + dyz)/2 − dz² is +0.04, with z along the axis of Vzz. These counts move charge from anions to cations, so they compare only between sites with like neighbours, and to about 0.03 electron. A positive imbalance makes Vzz more positive, but uneven p orbitals, which aren't counted, often outweigh it.", "The gradient at Ir1, Ir2 and Ir3 is less sure than the known error says.", "At La1, La2, Al1, Al2, Al3, Al4 and Al5, a coarser mesh of k-points may change the gradient by up to a quarter, or by 0.04 × 10²¹ V/m² where it is small.", "Where the asymmetry is near 1, Vzz's sign and axis say little.", "The remaining notes are on the crystal's structure and ground state.", "Another structure of this formula, one from Alexandria in space group Cmcm, lies 35 meV per atom below the crystal."]}, "run_times": {"this_property": ["r²SCAN single point with electric field gradients (18 atoms, 648 k-points): 53 s on 16 vCPUs (Intel Xeon).", "r²SCAN single point with electric field gradients on a coarser k-mesh as a check (18 atoms, 288 k-points): 2.1 min on 4 vCPUs (Intel Xeon).", "r²SCAN single point (18 atoms, 288 k-points): 19 s on 16 vCPUs (AMD EPYC).", "Together these used 27 vCPU-minutes."]}}